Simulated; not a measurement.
{"formula": "SrMo6S8", "space_group": "R-3", "property": "orbital make-up of the electronic states", "method": {"name": "r²SCAN, with Löwdin's projections of the states", "program": "our DFT code", "known_error": "In our tests on 61 crystals, our DFT code and VASP agreed within 0.05 eV on a centre and 1 point on a share nine times in ten, but another choice of orbitals often changes a share by 10 to 60% of itself, and typically moves a centre by 0.1 eV, or by 0.3 for an early metal's d and 0.7 for a metal's p."}, "notes": ["Our DFT code projects the states on free atoms' orbitals, made orthogonal by Löwdin's method, and our own script averages over energy, so counts and shares are approximate.", "A shell's centre is the mean energy of the middle 80% of its filled states, over all its element's atoms, and its marks are the means around their 10% and 90% points. Its count includes its share of the bonds, so a formally empty shell has one too.", "Energies are from the Fermi level, and states are counted down to −17 eV. A shell may have gaps between its marks, so its centre is a mean and needn't be a level. Weight in a distant band can pull a mark far out, and the centre too.", "Densities of states are of both spins, and are converged to about 5%, except beside narrow peaks and in dips. Those at the Fermi level are averaged over about 0.1 eV, so beside a steep edge they take in its tail.", "The rest of the states lies in shells that aren't named, such as most elements' outer s, or in no orbital, as between the atoms. Most metals' empty p shells aren't projected on, so their neighbours' counts and shares take in part of that weight.", "The empty d shell of Sr is projected on for the shares, and not for the counts.", "The d shell of Sr is wide enough to take in part of the neighbours' states, so its weight at the Fermi level can be too high."], "caution": "The crystal's structure or ground state is in some doubt; see the notes after the results.", "structure": {"cell": {"a": 9.314, "c": 11.623}, "sites": [["Sr", "3a", 0, 0, 0], ["Mo", "18f", 0.0133, 0.1704, 0.4052], ["S", "6c", 0, 0, 0.2467], ["S", "18f", 0.0115, 0.3768, 0.2517]], "relaxed_in": "r²SCAN", "starting_structure": "a measured one from the Crystallography Open Database"}, "values": {"filled_shells": {"Mo 4d": {"electrons_per_atom": 5.1, "centre_eV": -2.66, "lower_mark_eV": -6.9, "upper_mark_eV": -0.5}, "S 3p": {"electrons_per_atom": 4.6, "centre_eV": -3.74, "lower_mark_eV": -5.6, "upper_mark_eV": -1.4}}, "states_at_the_fermi_level_per_eV_per_atom": 0.37, "mean_states_per_eV_per_atom_in_ranges_from_the_fermi_level": {"−1.5 to 0 eV": 0.71, "−0.3 to 0 eV": 0.43, "0 to 0.3 eV": 0.4, "0 to 1.5 eV": 0.088}, "shares_at_the_fermi_level_percent": {"Mo 4d": 67, "S 3p": 27, "Sr 4d": 1, "the rest": 5}, "states_at_the_fermi_level_per_eV_per_atom_of_its_element": {"Sr 4d": 0.072, "Mo 4d": 0.61, "S 3p": 0.18}}, "ground_state": {"method": "r²SCAN", "program": "our DFT code", "energy_above_hull_meV_per_atom": 0, "magnetic_order": "ferromagnetic"}, "notes_on_the_results": {"notes": ["Within 1.5 eV of the Fermi level the density of states, per eV and atom and averaged over about 0.1 eV, is highest (0.91) at −1.15 eV. It stays above half of that from −1.48 to −0.18 eV. Unaveraged, it is under 0.002, as in a gap or a very light band, from about +0.42 to +1.62 eV.", "The remaining notes are on the crystal's structure and ground state.", "DFT often gives a metal weak moments that the real one lacks, so this one's may not be real.", "The ground state's Fermi level lies about 0.4 eV below a gap of about 1.2 eV, with 2 holes between them for every 15 atoms."]}, "run_times": {"this_property": ["Our DFT code, r²SCAN single point with density of states, 2 runs (15 atoms, 6×6×6 k-mesh, 10×10×10 k-mesh for the density of states, spin-polarised): 52 to 60 s each on 16 vCPUs (AMD EPYC).", "Of these, the runs added for the analysis of the shells used 14 vCPU-minutes.", "Of these, the runs added for the analysis of the Fermi level used 16 vCPU-minutes."]}}